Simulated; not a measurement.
{"formula": "YSiO2N", "space_group": "C2/c", "property": "surface energy and band edges", "of": {"face": "(1 1 0)", "termination": "N, with Si at 0.10 Å beneath it as cut"}, "method": {"name": "r²SCAN on a slab, with HSE06 for the band edges that are marked so", "program": "dft", "known_error": "In our tests on ten faces, ionisation energies were on average 0.4 eV off in HSE06 and 0.8 in r²SCAN, and up to 1.1 and 1.7 too low (MgO), and seven faces' affinities 0.3 and 0.4 eV off on average, and up to 0.9 and 1.2; the surface energy is untested."}, "notes": ["The band edges are the crystal's own, and leave out the face's states in the gap.", "The cut breaks 12.5 Y–O (2.23 to 2.81 Å) and 3.1 Si–N (1.70 Å) bonds per nm², for the two new faces together.", "The slab is bare and stoichiometric. A learned potential (PET-OMat) chose its cut and starting positions, from which r²SCAN relaxed it, with its middle held. A reconstruction may have been missed.", "The remaining notes are on the crystal's structure and ground state.", "The gap in r²SCAN is typically 20 to 30% too narrow, by our tests."], "caution": "Some of these results are doubtful; see the notes after them.", "structure": {"cell": {"a": 7.03, "b": 12.197, "c": 18.19, "beta": 90.86}, "sites": [["Y", "4a", 0, 0, 0], ["Y", "4e", 0, 0.0084, 0.25], ["Y", "4e", 0, 0.3186, 0.25], ["Y", "4e", 0, 0.6551, 0.25], ["Y", "8f", 0.0196, 0.3344, 0.5006], ["Si", "8f", 0.0798, 0.1722, 0.6288], ["Si", "8f", 0.205, 0.2106, 0.1211], ["Si", "8f", 0.2161, 0.4562, 0.125], ["O", "8f", 0.1383, 0.1535, 0.1982], ["O", "8f", 0.1435, 0.1555, 0.042], ["O", "8f", 0.1641, 0.4841, 0.7028], ["O", "8f", 0.1663, 0.483, 0.5465], ["O", "8f", 0.1942, 0.1769, 0.708], ["O", "8f", 0.1966, 0.175, 0.5516], ["N", "8f", 0.0421, 0.0524, 0.8732], ["N", "8f", 0.0538, 0.2888, 0.8746], ["N", "8f", 0.0966, 0.3355, 0.123]], "relaxed_in": "r²SCAN", "starting_structure": "a measured one from the Crystallography Open Database", "slab": {"atoms": 180, "thickness_A": 18.3, "surface_cell": {"a": 7.04, "b": 18.19, "gamma": 89.6}}}, "values": {"surface_energy_J_per_m2": 1.55, "ionisation_energy_eV": 6.02, "electron_affinity_eV": 1.24, "ionisation_energy_hse06_eV": 6.65, "electron_affinity_hse06_eV": 0.88, "gap_at_face_eV": 3.42, "filled_surface_states_above_valence_top_eV": 0.7, "empty_surface_states_below_conduction_bottom_eV": 0.67, "tensile_surface_stress_averaged_over_directions_N_per_m": 0.4, "outer_atoms_move_out_from_slab_middle_A": {"N": 0.07}}, "ground_state": {"method": "r²SCAN", "program": "dft", "energy_above_hull_meV_per_atom": 0, "magnetic_order": "none"}, "notes_on_the_results": {"notes": ["The face's states suggest that broken Si–N bonds are left dangling, and a face that rebonds can have a far lower energy and other band edges."]}, "run_times": {"this_property": ["The learned potential PET-OMat, first guess at the structure, which DFT may not use (60 atoms): 17 s on 4 vCPUs (AMD EPYC).", "The learned potential PET-OMat, screening and relaxations of candidate slabs, 4 runs: from 5.5 min (at most 128 atoms, 1 face) to 23 min (at most 200 atoms, 8 faces) on 16 vCPUs, summing to 50 min.", "r²SCAN relaxation in a fixed cell, 6 runs (3 k-points, cell with vacuum): from 27 s (120 atoms, 6 steps) to 2.0 min (180 atoms, 7 steps) on 16 vCPUs, summing to 6.8 min.", "r²SCAN single point, 9 runs: from 12 s (60 atoms, 24 k-points) to 3.2 min (180 atoms, 6 k-points, cell with vacuum) on 16 vCPUs, summing to 9.7 min.", "r²SCAN single point, 2 runs (60 atoms): 50 s (15 k-points) and 53 s (24 k-points) on 4 vCPUs (Intel Xeon).", "r²SCAN single point with band energies, 5 runs: from 10 s (60 atoms, 9 k-points, bands at 1 k-point) to 4.7 min (240 atoms, 3 k-points, bands at 11 k-points, cell with vacuum) on 16 vCPUs, summing to 10 min.", "HSE06 single point with band energies (60 atoms, 9 k-points, bands at 4 k-points): 76 s on 16 vCPUs (Intel Xeon).", "HSE06 single point, 2 runs (120 atoms, 2 k-points, cell with vacuum): 2.5 to 3.1 min each on 16 vCPUs (Intel Xeon).", "Together these used 23 vCPU-hours.", "These runs were for 3 cuts of its faces together."]}}